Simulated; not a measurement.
{"formula": "Nb3S4", "space_group": "P6_3/m", "property": "plasma frequency and Fermi velocity", "method": {"name": "r²SCAN", "program": "The DFT code and BoltzTraP2 26.3.1", "known_error": "In our tests on 28 metals, its plasma frequencies missed the measured ones by 13% in the median and were mostly too high, most of all in the magnets Fe and FeSn, at 1.7 and 2.6 times the measured."}, "notes": ["BoltzTraP2 interpolated the bands from 252 irreducible k-points. The sums over the Fermi surface are at 300 K, without spin–orbit coupling. The plasma frequency is Drude's, unscreened. All electrons are taken to have one mean free path λ, which isn't calculated. Correlations that make electrons heavier are left out."], "structure": {"cell": {"a": 9.648, "c": 3.385}, "sites": [["Nb", "6h", 0.4852, 0.1117, 0.25], ["S", "2c", "1/3", "2/3", 0.25], ["S", "6h", 0.3461, 0.2882, 0.25]], "relaxed_in": "r²SCAN", "starting_structure": "a calculated one from the Materials Project"}, "values": {"plasma_frequency_eV": 1.72, "rms_fermi_velocity_1e5_m_per_s": 2.04, "resistivity_times_mean_free_path_1e-16_ohm_m2": 40.7, "lowest_plasma_frequency_eV": 0.86, "highest_plasma_frequency_eV": 2.73, "resistivity_times_mean_free_path_along_best_axis_1e-16_ohm_m2": 18.1, "resistivity_times_mean_free_path_along_worst_axis_1e-16_ohm_m2": 108}, "ground_state": {"method": "r²SCAN", "program": "dft", "energy_above_hull_meV_per_atom": 0, "magnetic_order": "none"}, "notes_on_the_results": {"notes": ["The plasma frequency is 0.86 eV in the ab plane and 2.73 along c, with a root mean square of 1.72.", "The resistivity times λ is 108 × 10⁻¹⁶ Ω m² in the ab plane and 18.1 along c, with a harmonic mean of 40.7."]}, "run_times": {"this_property": ["r²SCAN single point with band energies, 5 runs (14 atoms, 192 k-points): from 9 s (bands at 40 k-points) to 38 s (bands at 252 k-points) on 16 vCPUs, summing to 1.9 min.", "BoltzTraP2, band interpolation and Boltzmann transport, 3 runs (14 atoms): from 3 s (5 bands, 40 irreducible k-points) to 3 s (6 bands, 252 irreducible k-points) on 4 vCPUs (AMD EPYC), summing to 9 s.", "Together these used 31 vCPU-minutes."]}}